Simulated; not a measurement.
{"formula": "RhGa", "space_group": "Pm-3m", "property": "relaxed structure and ground state", "method": {"name": "r²SCAN+D4", "program": "dft", "in_general": "The crystal is relaxed with density functional theory in a plane-wave PAW code, using r²SCAN+D4, with spin. That is r²SCAN, a meta-GGA functional, with the D4 correction for dispersion forces. DFT starts from a learned potential's guess (PET-MAD or PET-OMat) where that lies near the starting structure, and from the starting structure too where the guess goes far. A few collinear magnetic orders are tried wherever a moment survives, and the relaxation keeps the starting symmetry unless such an order lowers it. All this is at 0 K, for perfectly ordered crystals, without zero-point energy, spin–orbit coupling or a Hubbard U. D4 adds an attraction between pairs of atoms, whose strength goes by their elements, their numbers of neighbours and their estimated charges, and a term for triples. For many elements the pairs' strength can change abruptly with the number of neighbours, which put steps of up to 40 meV per atom in the energies of their measured crystals as we scaled the cells. Such steps turned up with Be, Na, Mg, K, Ca, Cr, Mn, Fe, Co, Ni, Rb, Sr, Tc, Ru, Pd, In, Sn, Cs, Ba, Eu, Re, Os, Tl and Pb, though seldom with some of them. Smaller ones, of up to about 7 meV per atom, also turned up with some of the other elements, most often Mo and W."}, "structure": {"cell": {"a": 2.992}, "sites": [["Rh", "1a", 0, 0, 0], ["Ga", "1b", 0.5, 0.5, 0.5]], "relaxed_in": "r²SCAN+D4", "starting_structure": "a measured one from the Crystallography Open Database", "before_relaxation": {"space_group": "Pm-3m", "cell": {"a": 3.003}, "sites": [["Rh", "1a", 0, 0, 0], ["Ga", "1b", 0.5, 0.5, 0.5]]}}, "values": {"volume_Å3_per_atom": 13.39, "density_g_per_cm3": 10.7, "formation_energy_eV_per_atom": -0.754, "band_gap_eV": 0.0, "magnetic_order": "none"}, "measured": ["Measured at an unlisted temperature: a = 3.003 Å (Schulz et al., Journal of Phase Equilibria, 1991; COD 1540930). The relaxed volume is 1.1% smaller."], "notes_on_the_results": {"notes": ["Relaxed RhGa: space group Pm-3m, 2 atoms in the primitive cell, 13.39 Å³ per atom, 10.70 g/cm³", "Neighbours: Rh has 8 Ga at 2.59 Å and 6 Rh at 2.99 Å. Ga has 8 Rh at 2.59 Å and 6 Ga at 2.99 Å.", "Formation energy: −0.754 eV per atom, from fcc Rh (space group Fm-3m) and α-Ga (space group Cmce).", "Magnetism: no moments. No lower state came from starting with parallel spins.", "Band gap (r²SCAN+D4): none, so it is a metal. Its electrons could fill whole bands, but these overlap the next by at least 1.49 eV. The density of states at the Fermi level, averaged over about 0.1 eV, is 0.29 per eV per atom."]}, "run_times": {"this_calculation": ["r²SCAN+D4 single point, 4 runs (2 atoms): from 3 s (2,048 k-points, light settings) to 5 s (2,048 k-points, spin-polarised, light settings) on 4 vCPUs, summing to 17 s.", "r²SCAN+D4 relaxation, 2 runs (2 atoms, 5 steps): 5 s (3,456 k-points) and 5 s (8,788 k-points) on 4 vCPUs (AMD EPYC).", "r²SCAN+D4 single point with band energies (2 atoms, 1,458 k-points, bands at 288 k-points): 6 s on 4 vCPUs (Intel Xeon).", "Together these used 2.2 vCPU-minutes."]}}